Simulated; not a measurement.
{"material": "amorphous Mg₀.₉Sr₀.₁O₁ on GaN", "family": "amorphous insulators on GaN and silicon carbide", "design": {"channel": "GaN", "host": "Mg", "guest": "Sr", "share": 0.1, "nitrogen": 0}, "what": "one cell of amorphous Mg₀.₉Sr₀.₁O₁", "formula": "Mg58Sr6O64", "method": "Quenched from the melt with the learned potential PET-MAD, which also gave the vibrations, and relaxed with its cell in r²SCAN (our DFT code). The gap with vibrations is from one snapshot, so its difference from the gap at rest is noisy. A gap is at Γ. It passes over one filled level for every 20 anions, and up to as many empty ones that are spread over fewer than ten atoms. The optical permittivity is from r²SCAN in VASP.", "check_against_measurements": {"summary": "Barriers for holes were compared with 18 photoemission values from three groups, mostly of simple oxides on GaN. A change of insulator within one group's values was 0.63 eV off, against 1.03 eV for predicting no change, but among the metal oxides alone it was hardly better than predicting no change. Barriers for electrons failed the same check (1.6 eV off, no better than no change), and oxynitrides, the interface's own dipole and the other properties are unchecked.", "properties": {"barrier for holes": {"bar": "missed, with an error in a change of 0.63 eV, where 0.5 was allowed and predicting no change gives 1.03", "least_change_taken_as_resolved": "0.65 eV"}}, "failed": {"barrier for electrons": "an error in a change of 1.63 eV, against a bar of 0.50 and 1.60 for predicting no change"}}, "known_limit": "Against 12 measured cases on GaN and SiC, ten of this method's conduction edges were within about 0.8 eV, as often high as low. MgO's was about 3 eV too low, and that of an oxide of Al and Ti 1.5 eV too high. So a change in the barrier for electrons between insulators was no better than predicting none.", "caveats": ["By our own rule, a cell is partly crystallised if its cations' strongest Bragg peak is over half a perfect crystal's. Glassy ones have 0.15 to 0.4 of it, and some lie between.", "The hybrid's gaps of these glasses can miss those of real films by about 2 eV either way. Silica's is 9.9 eV against a measured 8.9 (Afanas'ev and Stesmans, 2000), and MgO's barriers on GaN are 2.3 eV for holes and 0.1 for electrons, against a measured 1.2 and 2.8 (Supardan and colleagues, 2019)."], "quench_ps": 14.4, "partly_crystallised": false, "density_g_cm3": 2.992, "optical_permittivity_zz": 2.909, "gap_ev": {"r2scan": 2.986, "hse06": 3.939, "dielectric_dependent_pbe0": 5.53, "dielectric_dependent_pbe0_with_vibrations": 5.278}, "cations": {"Mg": {"anions_around": 4.19, "median_bond_angstrom": 1.999}, "Sr": {"anions_around": 6.333, "median_bond_angstrom": 2.571}}, "largest_force_left_ev_angstrom": 0.028, "structure_from_learned_potential": {"lattice_angstrom": [[11.782, 0.0, 0.0], [0.0, 11.782, 0.0], [0.0, 0.0, 11.782]], "sites_fractional": [["Mg", 0.7956, 0.0385, 0.3502], ["O", 0.3375, 0.1287, 0.4252], ["O", 0.9047, 0.7003, 0.0897], ["Mg", 0.3815, 0.5183, 0.8142], ["O", 0.8521, 0.591, 0.8398], ["Mg", 0.7695, 0.3735, 0.4673], ["Sr", 0.1874, 0.2784, 0.7656], ["Mg", 0.8599, 0.4383, 0.7826], ["O", 0.146, 0.4262, 0.0457], ["O", 0.9562, 0.0189, 0.2972], ["O", 0.7378, 0.3552, 0.8585], ["O", 0.4265, 0.4861, 0.9777], ["O", 0.4001, 0.9055, 0.2656], ["O", 0.2572, 0.4702, 0.7218], ["O", 0.322, 0.691, 0.3207], ["O", 0.578, 0.2501, 0.6126], ["O", 0.0439, 0.0971, 0.7662], ["Mg", 0.1178, 0.5164, 0.6365], ["Mg", 0.6894, 0.2513, 0.275], ["Mg", 0.0658, 0.9744, 0.1741], ["Mg", 0.9936, 0.7245, 0.2402], ["Mg", 0.4367, 0.1682, 0.9726], ["Sr", 0.363, 0.1156, 0.2362], ["Mg", 0.3022, 0.4741, 0.557], ["Mg", 0.2075, 0.5779, 0.3313], ["Mg", 0.3063, 0.4335, 0.0794], ["Mg", 0.8926, 0.1051, 0.061], ["Mg", 0.8997, 0.1933, 0.7821], ["Mg", 0.8218, 0.9531, 0.8777], ["O", 0.652, 0.5766, 0.9829], ["Mg", 0.5844, 0.4284, 0.9163], ["Mg", 0.8163, 0.5712, 0.001], ["Mg", 0.6622, 0.5041, 0.2842], ["Mg", 0.9853, 0.9069, 0.426], ["O", 0.4424, 0.5779, 0.541], ["O", 0.8263, 0.1205, 0.909], ["Mg", 0.5509, 0.9427, 0.3569], ["O", 0.2753, 0.444, 0.2561], ["Mg", 0.8922, 0.5258, 0.3075], ["O", 0.2341, 0.1274, 0.932], ["O", 0.1987, 0.604, 0.5017], ["O", 0.0555, 0.5665, 0.2426], ["Mg", 0.519, 0.5805, 0.0776], ["O", 0.0171, 0.3073, 0.2812], ["Mg", 0.9778, 0.6868, 0.8021], ["Mg", 0.0735, 0.7181, 0.5079], ["O", 0.915, 0.4512, 0.0602], ["Mg", 0.3408, 0.7004, 0.4881], ["Mg", 0.4628, 0.7458, 0.2692], ["Mg", 0.0436, 0.5759, 0.0616], ["O", 0.7785, 0.4328, 0.6363], ["O", 0.7223, 0.9423, 0.7401], ["O", 0.0192, 0.2133, 0.0363], ["Mg", 0.6629, 0.3474, 0.7156], ["Mg", 0.2387, 0.8318, 0.2872], ["Mg", 0.6488, 0.0449, 0.1066], ["O", 0.225, 0.8838, 0.7693], ["Mg", 0.1187, 0.4116, 0.2118], ["Mg", 0.3701, 0.7911, 0.7264], ["O", 0.0023, 0.6347, 0.6438], ["Sr", 0.2594, 0.9827, 0.542], ["O", 0.3898, 0.8302, 0.573], ["O", 0.5788, 0.7716, 0.3872], ["Mg", 0.0002, 0.8114, 0.0041], ["Mg", 0.5947, 0.9554, 0.8514], ["O", 0.6952, 0.9335, 0.9892], ["O", 0.1559, 0.3789, 0.5472], ["O", 0.5222, 0.2597, 0.2871], ["Mg", 0.0145, 0.361, 0.9649], ["Mg", 0.4283, 0.4112, 0.3328], ["Mg", 0.7748, 0.7584, 0.4183], ["Mg", 0.0662, 0.9278, 0.743], ["O", 0.9884, 0.9765, 0.0278], ["O", 0.5187, 0.4821, 0.2063], ["O", 0.5381, 0.4592, 0.7511], ["Sr", 0.7157, 0.7865, 0.1401], ["Mg", 0.4852, 0.1999, 0.4505], ["O", 0.7245, 0.6804, 0.5649], ["O", 0.9152, 0.4621, 0.4575], ["Mg", 0.5182, 0.4255, 0.572], ["O", 0.348, 0.6746, 0.8398], ["Mg", 0.5006, 0.3259, 0.1328], ["O", 0.9879, 0.3398, 0.8041], ["O", 0.4888, 0.054, 0.0797], ["Mg", 0.2527, 0.2417, 0.5099], ["Mg", 0.7227, 0.2366, 0.9668], ["O", 0.5666, 0.2767, 0.9922], ["O", 0.7665, 0.1892, 0.1315], ["Mg", 0.8576, 0.5714, 0.5725], ["O", 0.9505, 0.8497, 0.8347], ["Mg", 0.5914, 0.6244, 0.4782], ["O", 0.0878, 0.6833, 0.9361], ["O", 0.7576, 0.2001, 0.4132], ["Mg", 0.4541, 0.7557, 0.9361], ["O", 0.006, 0.9417, 0.5907], ["O", 0.303, 0.1631, 0.6549], ["Mg", 0.1907, 0.2085, 0.0724], ["Mg", 0.6971, 0.1381, 0.5536], ["Sr", 0.5936, 0.8669, 0.5938], ["O", 0.7795, 0.3936, 0.2683], ["O", 0.7953, 0.9223, 0.4715], ["O", 0.3473, 0.271, 0.088], ["O", 0.5636, 0.0476, 0.4934], ["O", 0.3933, 0.3516, 0.4859], ["O", 0.6211, 0.4617, 0.4407], ["O", 0.5019, 0.7449, 0.1029], ["Mg", 0.0624, 0.1502, 0.3174], ["Mg", 0.0053, 0.1092, 0.5986], ["O", 0.1664, 0.1012, 0.198], ["Mg", 0.0711, 0.0865, 0.9285], ["Mg", 0.0291, 0.3403, 0.4513], ["O", 0.1118, 0.8191, 0.1744], ["Mg", 0.8899, 0.3218, 0.1691], ["O", 0.1508, 0.8494, 0.4256], ["O", 0.7606, 0.637, 0.2918], ["O", 0.5272, 0.8113, 0.7984], ["Mg", 0.4604, 0.1512, 0.6867], ["Sr", 0.6659, 0.6447, 0.7704], ["O", 0.0865, 0.1766, 0.4776], ["Mg", 0.2254, 0.7632, 0.9012], ["O", 0.8441, 0.1328, 0.636], ["Mg", 0.8411, 0.9561, 0.6279], ["Mg", 0.4271, 0.9057, 0.1018], ["O", 0.4685, 0.0705, 0.83], ["O", 0.9444, 0.7417, 0.3991], ["Mg", 0.3129, 0.9977, 0.8631], ["O", 0.6768, 0.9731, 0.2507], ["O", 0.336, 0.8702, 0.9728]]}, "structure_after_r2scan": {"lattice_angstrom": [[11.67, -0.047, -0.1], [-0.047, 11.827, -0.016], [-0.1, -0.016, 11.902]], "sites_fractional": [["Mg", 0.7972, 0.0376, 0.3511], ["O", 0.3343, 0.1304, 0.426], ["O", 0.905, 0.6993, 0.0885], ["Mg", 0.3767, 0.5178, 0.8158], ["O", 0.8502, 0.5919, 0.838], ["Mg", 0.7663, 0.3762, 0.4664], ["Sr", 0.188, 0.2782, 0.7683], ["Mg", 0.8577, 0.4387, 0.7833], ["O", 0.1455, 0.4328, 0.0485], ["O", 0.9572, 0.0156, 0.2985], ["O", 0.7347, 0.3568, 0.8593], ["O", 0.4221, 0.4836, 0.9767], ["O", 0.4009, 0.904, 0.2643], ["O", 0.253, 0.4692, 0.7205], ["O", 0.322, 0.6901, 0.3231], ["O", 0.578, 0.2475, 0.6119], ["O", 0.047, 0.0967, 0.7672], ["Mg", 0.1136, 0.5143, 0.6321], ["Mg", 0.6918, 0.2494, 0.276], ["Mg", 0.0638, 0.9731, 0.1757], ["Mg", 0.9948, 0.7251, 0.2391], ["Mg", 0.432, 0.166, 0.9756], ["Sr", 0.3641, 0.1132, 0.2396], ["Mg", 0.3013, 0.4747, 0.5586], ["Mg", 0.2071, 0.5756, 0.3349], ["Mg", 0.3076, 0.4334, 0.0854], ["Mg", 0.8978, 0.1118, 0.0555], ["Mg", 0.9018, 0.1915, 0.783], ["Mg", 0.8251, 0.954, 0.8786], ["O", 0.6483, 0.5778, 0.9804], ["Mg", 0.5799, 0.4265, 0.9161], ["Mg", 0.8145, 0.5709, 0.9974], ["Mg", 0.6586, 0.5046, 0.2836], ["Mg", 0.9843, 0.9056, 0.427], ["O", 0.4439, 0.5812, 0.5471], ["O", 0.824, 0.1224, 0.9076], ["Mg", 0.5551, 0.9415, 0.3537], ["O", 0.2742, 0.4432, 0.2606], ["Mg", 0.8908, 0.5346, 0.3151], ["O", 0.2444, 0.1235, 0.9349], ["O", 0.1981, 0.6048, 0.5029], ["O", 0.0536, 0.5665, 0.2447], ["Mg", 0.517, 0.5786, 0.0761], ["O", 0.015, 0.3064, 0.2787], ["Mg", 0.9775, 0.688, 0.8022], ["Mg", 0.0735, 0.7178, 0.5076], ["O", 0.9124, 0.4497, 0.0565], ["Mg", 0.3411, 0.7014, 0.4893], ["Mg", 0.4626, 0.7447, 0.2689], ["Mg", 0.044, 0.5769, 0.0622], ["O", 0.7721, 0.4355, 0.637], ["O", 0.7253, 0.9422, 0.7391], ["O", 0.0289, 0.2118, 0.0242], ["Mg", 0.6601, 0.3463, 0.7168], ["Mg", 0.2391, 0.8305, 0.2888], ["Mg", 0.6519, 0.043, 0.1046], ["O", 0.2268, 0.8824, 0.7701], ["Mg", 0.1168, 0.4121, 0.2112], ["Mg", 0.3708, 0.7897, 0.7256], ["O", 0.0024, 0.6368, 0.6442], ["Sr", 0.2585, 0.9843, 0.5415], ["O", 0.3883, 0.8318, 0.5742], ["O", 0.5784, 0.7727, 0.3889], ["Mg", 0.0023, 0.8112, 0.0049], ["Mg", 0.5983, 0.9558, 0.848], ["O", 0.6964, 0.9321, 0.9878], ["O", 0.1539, 0.3802, 0.5421], ["O", 0.5239, 0.2588, 0.2898], ["Mg", 0.0159, 0.3621, 0.9644], ["Mg", 0.4289, 0.4076, 0.3337], ["Mg", 0.7721, 0.7592, 0.4175], ["Mg", 0.0681, 0.9274, 0.7419], ["O", 0.988, 0.9773, 0.0276], ["O", 0.515, 0.4789, 0.2031], ["O", 0.5326, 0.454, 0.7513], ["Sr", 0.7169, 0.7852, 0.1371], ["Mg", 0.4848, 0.1986, 0.4539], ["O", 0.724, 0.6816, 0.5646], ["O", 0.9139, 0.4644, 0.461], ["Mg", 0.5187, 0.4282, 0.5716], ["O", 0.3505, 0.6745, 0.8391], ["Mg", 0.5026, 0.3217, 0.1349], ["O", 0.987, 0.3409, 0.8036], ["O", 0.4895, 0.0545, 0.083], ["Mg", 0.251, 0.2438, 0.5097], ["Mg", 0.7213, 0.2376, 0.9654], ["O", 0.5646, 0.2764, 0.9933], ["O", 0.7702, 0.1922, 0.1302], ["Mg", 0.8552, 0.5726, 0.5757], ["O", 0.9543, 0.8512, 0.8351], ["Mg", 0.5897, 0.6258, 0.4771], ["O", 0.0882, 0.6834, 0.9375], ["O", 0.7618, 0.201, 0.4137], ["Mg", 0.4599, 0.7564, 0.9349], ["O", 0.0092, 0.9426, 0.5902], ["O", 0.3019, 0.1673, 0.6552], ["Mg", 0.1933, 0.2045, 0.0734], ["Mg", 0.6992, 0.1388, 0.5514], ["Sr", 0.5931, 0.8683, 0.5918], ["O", 0.7771, 0.396, 0.2725], ["O", 0.7984, 0.9214, 0.4706], ["O", 0.3468, 0.271, 0.0937], ["O", 0.5682, 0.0468, 0.4855], ["O", 0.3932, 0.3531, 0.487], ["O", 0.6168, 0.4643, 0.4382], ["O", 0.5025, 0.7429, 0.1044], ["Mg", 0.062, 0.1498, 0.3168], ["Mg", 0.0067, 0.1098, 0.5986], ["O", 0.1649, 0.1009, 0.1982], ["Mg", 0.0788, 0.0816, 0.9273], ["Mg", 0.0248, 0.3391, 0.4479], ["O", 0.1123, 0.8194, 0.1733], ["Mg", 0.884, 0.33, 0.1707], ["O", 0.1508, 0.8481, 0.4251], ["O", 0.7552, 0.6389, 0.2914], ["O", 0.5293, 0.8118, 0.7964], ["Mg", 0.459, 0.1585, 0.6937], ["Sr", 0.6602, 0.6405, 0.7662], ["O", 0.0831, 0.1767, 0.4761], ["Mg", 0.2274, 0.7615, 0.9001], ["O", 0.8456, 0.1315, 0.6365], ["Mg", 0.8425, 0.9556, 0.6273], ["Mg", 0.4281, 0.9051, 0.1027], ["O", 0.4719, 0.0713, 0.8306], ["O", 0.9432, 0.7386, 0.3966], ["Mg", 0.3188, 0.9939, 0.8635], ["O", 0.68, 0.9713, 0.2478], ["O", 0.3404, 0.8683, 0.9719]]}, "run_times": ["r²SCAN and HSE06 on the channel's crystal in our DFT code (4 atoms): 11 s on 16 vCPUs (Intel Xeon).", "melt, quench and vibrations of the glass with PET-MAD, 6 runs (128 atoms): 2,648 to 3,063 s each on 4 vCPUs (AMD EPYC).", "r²SCAN relaxation of the glass in our DFT code, 6 runs (128 atoms): 119 to 839 s each on 16 vCPUs (AMD EPYC, Intel Xeon).", "levels of the glass in our DFT code, once with HSE06 and twice with dielectric-dependent PBE0, 6 runs (128 atoms): 311 to 452 s each on 16 vCPUs (AMD EPYC).", "melt and quench of the insulator on the channel with PET-MAD, 10 runs (311 atoms): 1,602 to 6,349 s each on 16 vCPUs (AMD EPYC).", "r²SCAN relaxation of the stack in our DFT code, 10 runs (401 atoms): 277 to 1,427 s each on 16 vCPUs (AMD EPYC, Intel Xeon)."]}